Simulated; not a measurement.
{"formula": "Mn2RhS6", "space_group": "C2/m", "property": "Bader charges", "method": {"name": "r²SCAN+rVV10, with Bader's analysis of the density", "program": "our DFT code", "known_error": "In our tests on over 100 crystals, our DFT code's and VASP's mean charges of an element differed by 0.01 e in the median, and by about 0.3 e at most, in perchlorates, where our DFT code's match a calculation with all the electrons."}, "notes": ["Sites are numbered by element in the order of the structure's list, and are given only where an element's atoms differ by 0.05 e or more.", "A Bader charge is not an oxidation state: in a salt it's usually smaller, and in an alloy it also counts how the atoms share the space.", "Our own script averages the atoms' charges, and gives any maximum of the density on a bond between two like atoms of a non-metal or metalloid to those atoms.", "Electrons between the atoms, as in an electride, count as an atom's unless the density has a maximum there.", "The remaining notes are on the crystal's structure and ground state.", "Without a U, r²SCAN+rVV10 can turn an insulating sulfide or selenide with moments into a metal, as r²SCAN did GaV₄S₈ in our tests, though most such metals had no gap in HSE06 either.", "r²SCAN+rVV10 can give a metal moments that are too large, or that the real one lacks, and can choose the wrong order."], "structure": {"cell": {"a": 14.795, "b": 3.394, "c": 6.707, "beta": 104.22}, "sites": [["Mn", "4i", 0.3335, 0, 0.6681], ["Rh", "2a", 0, 0, 0], ["S", "4i", 0.1652, 0, 0.0924], ["S", "4i", 0.1692, 0, 0.5733], ["S", "4i", 0.4947, 0, 0.7529]], "relaxed_in": "r²SCAN+rVV10", "starting_structure": "a calculated one from the Alexandria database"}, "values": {"mean_charges_e": {"Mn": 1.32, "Rh": 0.63, "S": -0.54}, "charges_of_unlike_sites_e": {"S1": -0.55, "S2": -0.65, "S3": -0.43}, "mean_basin_volumes_Å3": {"Mn": 8.9, "Rh": 13.4, "S": 22.0}}, "ground_state": {"method": "r²SCAN+rVV10", "program": "our DFT code", "energy_above_hull_meV_per_atom": 78, "magnetic_order": "ferromagnetic"}, "run_times": {"this_property": ["Our DFT code, r²SCAN+rVV10 single point with Bader charges (9 atoms, 640 k-points, spin-polarised): 43 s on 16 vCPUs (AMD EPYC)."]}}